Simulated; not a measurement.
{"subject": "A step of wet etching: the B–O bond of B(OH)₂–OSi(OH)₃, attacked in water by HF₂⁻, with 2 further water molecules", "context": "The cluster is a free molecule that stands for one site of borosilicate glass, with no lattice to hold it. The etchant is met in buffered and dilute HF. Clusters and etchants are crossed systematically, so this needn't be a workable etch, and one step's rate isn't a film's etch rate.", "cluster_smiles": "O[Si](O)(O)[O:2][B:1](O)O", "etchant_smiles": "[F-:3].F", "numbered_atoms": "1 is the centre, 2 leaves it, and 3 or an atom like it attacks. Protons on N, O, S and halogens are free to move, so the names are of the starting forms.", "total_charge": -1, "method": {"search": "A learned potential (OrbMol-v2), with a correction for the solvent that we fitted to DFT, searched at random for the complexes, intermediates and saddles, with protons passing directly or by way of the other molecules. It kept only paths on which the named etchant breaks the named bond, though a water may bind the centre too, and which leave the cluster's other bonds whole. So an attack by another of the molecules, on another bond or on a capping group may be faster. Most of that search ran on a quicker network that we taught to copy the potential, which then refined the lowest. All structures are closed shells, so no path by way of radicals, or of the solid's own electrons and holes, was searched.", "structures_and_vibrations": "B3LYP-D4 in PySCF, in a C-PCM continuum of water with SMD's radii (but at least 2 Å for metals), then converged the lowest candidates, followed each saddle downhill to both its ends by relaxations in short steps, and gave the vibrations, by differences of its forces. Its basis is def2-SVP on H to F, and def2-TZVP on heavier atoms without the main groups' f functions, with diffuse functions on N, chalcogens and halogens. Every structure, vibration and energy here is from DFT or beyond. ", "energies": "Final energies are single points by PySCF, in the def2-TZVPD basis with density fitting, in SMD's continuum of water at 25 °C, with SMD18's radii for Br and I and at least 2 Å for each metal. Elements past Kr have def2's scalar-relativistic core potentials, and there is no other relativity, no spin–orbit coupling and no counterpoise correction. The second continuum is C-PCM, with 1.2 times the van der Waals radii (1.32 Å for H, and at least 2.4 Å for metals) and no surface tensions. The values in a vacuum are on the same structures. There most ions with two or more negative charges don't bind their last electrons, which only the basis holds in. CCSD(T) is a composite estimate of its basis limit in a vacuum, with ωB97M-V's solvation energy added: Hartree–Fock in quadruple zeta, MP2's correlation extrapolated from triple and quadruple zeta (both by PySCF), and Psi4's DLPNO-CCSD(T) less its local MP2 in triple zeta, with its normal cut-offs, but for a tight one on pairs and looser ones on triples. The bases are jun-cc-pV(n+d)Z for H, B to F and Al to Cl, cc-pwCVnZ for the d block, and aug-cc-pwCVnZ less its highest diffuse shell for the heavier p block, with core potentials from Cu on. The d block's outer cores and the heavier p block's d shells are correlated, and other cores are frozen. On 14 small reactions of ours, the local approximation was 0.014 eV (0.6% of their mean size) from canonical CCSD(T) on average, and at most 0.04 eV (3%), and bound every complex a little too weakly.", "charges_and_bond_orders": "Charges, Wiberg's bond orders (both in intrinsic atomic orbitals) and frontier levels are ωB97M-V's in SMD. Atoms are numbered by their lines in that point's own structure, and angles are in degrees.", "free_energies": "A free energy adds to each method's energy the zero-point and thermal terms of a rigid rotor and harmonic oscillator, with Grimme's free-rotor entropy for soft modes, at 1 mol/L. Each state is the lowest arrangement that was found for it, with no symmetry number or entropy of conformers, so values are for one bond. Changes of conformer and of hydrogen bonds, the moves of protons away from an intermediate's centre or within the reactants' and products' complexes, and a metal's uptake of water are all taken to be fast.", "barriers_and_rates": "The barrier is the largest rise in free energy along the path, from the separate reactants, their complex, or any intermediate that is reached before that rise's top. B3LYP-D4, with estimated thermal terms, judges which minima off the path are so reached. But where such a minimum seemed deep enough to raise the barrier, and its way in lay within about 30 kJ/mol of that top, ωB97M-V at 25 °C settles it for all methods. Every method's barrier is along the path that is lowest by ωB97M-V, which needn't be its own lowest. Rates are Eyring's, with no tunnelling or recrossing. The continuum is that of pure water at 25 °C at every temperature, which is a rough stand-in for a hot or concentrated bath, and its own entropy is counted in the energy. Bringing molecules together costs a gas's entropy here, so a barrier from the separate reactants probably grows too fast with temperature, by roughly 15 kJ/mol in 100 K, and these rates give no reliable activation energy."}, "known_errors": "These calculations missed their check against measurements, in every method. On 31 measured rates of molecules in water, ωB97M-V's barriers are 13 kJ/mol (17%) off on average, which is over a hundredfold in rate. It orders 49 of 53 clearly different pairs of molecules' rates rightly, but its differences are about as far off as the measured ones are large. Against 19 etch rates of Si, Ge and their compounds, each taken as one site's barrier, it's 27 kJ/mol (30%) off, and orders only 16 of 21 clear pairs rightly, so it doesn't predict selectivities. Its 22 activation energies are 30 kJ/mol (51%) too low on average. No molecule tested an oxidation, fluoride's attack on Si, or any bond of Si or Ge but Si–O, and nothing tested HfO₂, ZrO₂, a low-k film or any III–V compound but AlN. For four reactions of fluoroborates, ωB97M-V's barriers are 16 kJ/mol (17%) off on average. In our own tests, three new searches in place of the one, with an earlier and less thorough way of following them up, moved 102 barriers by 4 kJ/mol (6%) on average, 13 of them by over 10, and by at most 26. Converging and vibrating the structures again in a triple-zeta basis on every atom moved 21 smaller cases' barriers by 1.2 kJ/mol (1.4%) on average, and by at most 4. The forces leave out the grid's response. Adding it, on a finer grid, moved 34 structures' free energies by 0.3 kJ/mol on average (0.4% of a typical barrier), and by at most 3.", "separate_reactants": {"about": "The zero of every level is the cluster alone at 1 mol/L, and the etchant together with its waters at 1 mol/L, each in the continuum. The etchant's waters are arranged as in a further search, for forms with fewer hydrogen bonds, whose softer vibrations lower the free energy. ", "cluster": {"centre": "B2", "centre's_charge": 0.99, "centre's_neighbours": [{"atoms": "B2–O4", "group": "O(Si), which leaves", "length_ang": 1.375, "bond_order": 0.94, "charge": -0.89, "hydrogen_bonds_accepted": 0}, {"atoms": "B2–O1", "group": "OH", "length_ang": 1.367, "bond_order": 1.01, "charge": -0.75, "hydrogen_bonds_accepted": 0, "angle_from_the_leaving_atom": 121}, {"atoms": "B2–O3", "group": "OH", "length_ang": 1.369, "bond_order": 1.0, "charge": -0.75, "hydrogen_bonds_accepted": 0, "angle_from_the_leaving_atom": 119}], "highest_filled_eV": -11.565, "lowest_empty_eV": 0.49}, "etchant_with_its_waters": {"molecules": "HF₂⁻ + 2 H₂O", "highest_filled_eV": -11.267, "imaginary_modes_counted_as_real_per_cm": ["16i", "4i"]}}, "mechanism": "associative: the centre takes a new group, and the bond breaks afterwards", "lowest_path_found": [{"point": "the reactants' complex", "molecules": "BSiH₅O₆ + HF₂⁻ + 2 H₂O", "free_energy_at_25_C_kJ_per_mol": {"ωB97M-V": 12.3, "PBE0-D3(BJ)": 6.8, "r²SCAN-D4": 1.3, "LC-ωPBE-D3(BJ)": 17.3, "CCSD(T)": 16.3, "ωB97M-V in C-PCM": 6.5}, "energy_without_thermal_terms_by_ωB97M-V_kJ_per_mol": -62.3, "centre": "B6", "centre's_charge": 0.96, "centre's_neighbours": [{"atoms": "B6–O5", "group": "O(Si), which leaves", "length_ang": 1.38, "bond_order": 0.92, "charge": -0.89, "hydrogen_bonds_accepted": 0}, {"atoms": "B6–O7", "group": "OH", "length_ang": 1.365, "bond_order": 1.03, "charge": -0.76, "hydrogen_bonds_accepted": 0, "angle_from_the_leaving_atom": 121}, {"atoms": "B6–O8", "group": "OH", "length_ang": 1.365, "bond_order": 1.03, "charge": -0.77, "hydrogen_bonds_accepted": 0, "angle_from_the_leaving_atom": 120}]}, {"point": "saddle 1", "what": "Between the two ends of its descents, B6–F9 forms.", "unstable_mode_per_cm": "266i", "that_mode_mostly_changes": ["B6–F9"], "free_energy_at_25_C_kJ_per_mol": {"ωB97M-V": 54.1, "PBE0-D3(BJ)": 53.2, "r²SCAN-D4": 38.5, "LC-ωPBE-D3(BJ)": 60.5, "CCSD(T)": 66.6, "ωB97M-V in C-PCM": 60.7}, "energy_without_thermal_terms_by_ωB97M-V_kJ_per_mol": -35.3, "centre": "B6", "centre's_charge": 0.92, "centre's_neighbours": [{"atoms": "B6–O5", "group": "O(Si), which leaves", "length_ang": 1.416, "bond_order": 0.85, "charge": -0.9, "hydrogen_bonds_accepted": 0}, {"atoms": "B6–O7", "group": "OH", "length_ang": 1.392, "bond_order": 0.95, "charge": -0.79, "hydrogen_bonds_accepted": 0, "angle_from_the_leaving_atom": 120}, {"atoms": "B6–O8", "group": "OH", "length_ang": 1.399, "bond_order": 0.93, "charge": -0.77, "hydrogen_bonds_accepted": 0, "angle_from_the_leaving_atom": 117}, {"atoms": "B6–F9", "group": "F", "length_ang": 1.919, "bond_order": 0.29, "charge": -0.6, "hydrogen_bonds_accepted": 2, "angle_from_the_leaving_atom": 99}]}, {"point": "intermediate 1", "what": "an adduct", "molecules": "BSiH₅O₆F⁻ + HF + 2 H₂O", "free_energy_at_25_C_kJ_per_mol": {"ωB97M-V": 12.9, "PBE0-D3(BJ)": 11.7, "r²SCAN-D4": 5.2, "LC-ωPBE-D3(BJ)": 16.3, "CCSD(T)": 16.2, "ωB97M-V in C-PCM": 9.3}, "energy_without_thermal_terms_by_ωB97M-V_kJ_per_mol": -62.5, "centre": "B6", "centre's_charge": 0.95, "centre's_neighbours": [{"atoms": "B6–O5", "group": "O(Si), which leaves", "length_ang": 1.445, "bond_order": 0.8, "charge": -0.92, "hydrogen_bonds_accepted": 0}, {"atoms": "B6–O7", "group": "OH", "length_ang": 1.461, "bond_order": 0.79, "charge": -0.78, "hydrogen_bonds_accepted": 1, "angle_from_the_leaving_atom": 115}, {"atoms": "B6–O8", "group": "OH", "length_ang": 1.491, "bond_order": 0.7, "charge": -0.7, "hydrogen_bonds_accepted": 1, "angle_from_the_leaving_atom": 109}, {"atoms": "B6–F9", "group": "F", "length_ang": 1.441, "bond_order": 0.69, "charge": -0.54, "hydrogen_bonds_accepted": 0, "angle_from_the_leaving_atom": 108}]}, {"point": "saddle 2", "what": "Between the two ends of its descents, B6–O5 breaks and H20 moves from F10 to O5.", "unstable_mode_per_cm": "230i", "that_mode_mostly_changes": ["O5–B6"], "free_energy_at_25_C_kJ_per_mol": {"ωB97M-V": 45.2, "PBE0-D3(BJ)": 46.9, "r²SCAN-D4": 34.9, "LC-ωPBE-D3(BJ)": 54.6, "CCSD(T)": 52.4, "ωB97M-V in C-PCM": 40.6}, "energy_without_thermal_terms_by_ωB97M-V_kJ_per_mol": -36.9, "centre": "B6", "centre's_charge": 0.98, "centre's_neighbours": [{"atoms": "B6–O5", "group": "OH(Si), which leaves", "length_ang": 1.952, "bond_order": 0.29, "charge": -0.86, "hydrogen_bonds_accepted": 0}, {"atoms": "B6–O7", "group": "OH", "length_ang": 1.389, "bond_order": 0.94, "charge": -0.76, "hydrogen_bonds_accepted": 0, "angle_from_the_leaving_atom": 102}, {"atoms": "B6–O8", "group": "OH", "length_ang": 1.387, "bond_order": 0.94, "charge": -0.77, "hydrogen_bonds_accepted": 1, "angle_from_the_leaving_atom": 102}, {"atoms": "B6–F9", "group": "F", "length_ang": 1.382, "bond_order": 0.78, "charge": -0.48, "hydrogen_bonds_accepted": 0, "angle_from_the_leaving_atom": 96}], "other_changing_bonds": [{"atoms": "O5–H20", "length_ang": 1.035, "bond_order": 0.63}, {"atoms": "F10–H20", "length_ang": 1.437, "bond_order": 0.2}]}, {"point": "the products' complex", "molecules": "SiH₄O₄ + BH₂O₂F₂⁻ + 2 H₂O", "free_energy_at_25_C_kJ_per_mol": {"ωB97M-V": -7.8, "PBE0-D3(BJ)": -6.6, "r²SCAN-D4": -13.8, "LC-ωPBE-D3(BJ)": 0.6, "CCSD(T)": -6.3, "ωB97M-V in C-PCM": -10.7}, "energy_without_thermal_terms_by_ωB97M-V_kJ_per_mol": -92.4, "centre": "B6", "centre's_charge": 1.01, "centre's_neighbours": [{"atoms": "B6–O5", "group": "OH(Si), which leaves", "length_ang": 3.56, "bond_order": 0, "charge": -0.92, "hydrogen_bonds_accepted": 1}, {"atoms": "B6–O7", "group": "OH", "length_ang": 1.447, "bond_order": 0.8, "charge": -0.77, "hydrogen_bonds_accepted": 1}, {"atoms": "B6–O8", "group": "OH", "length_ang": 1.449, "bond_order": 0.79, "charge": -0.77, "hydrogen_bonds_accepted": 1}, {"atoms": "B6–F9", "group": "F", "length_ang": 1.43, "bond_order": 0.71, "charge": -0.53, "hydrogen_bonds_accepted": 0}, {"atoms": "B6–F10", "group": "F", "length_ang": 1.457, "bond_order": 0.66, "charge": -0.52, "hydrogen_bonds_accepted": 1}]}], "barrier": {"at_25_C_kJ_per_mol": {"ωB97M-V": 54.1, "PBE0-D3(BJ)": 53.2, "r²SCAN-D4": 38.5, "LC-ωPBE-D3(BJ)": 60.5, "CCSD(T)": 66.6, "ωB97M-V in C-PCM": 60.7}, "range_over_the_methods_kJ_per_mol": 28.1, "that_range_as_percent_of_ωB97M-V's_barrier": 52, "by_ωB97M-V_it_runs": "from the separate reactants to saddle 1", "its_parts_by_ωB97M-V_kJ_per_mol": {"energy_in_a_vacuum": -88.2, "the_continuum": 52.8, "zero_point_energy": 19.7, "thermal_enthalpy": -10.0, "minus_T_times_entropy": 79.7}, "the_same_rise_by_the_structures'_B3LYP-D4_kJ_per_mol": 51.4}, "rates": [{"celsius": 25, "barrier_by_ωB97M-V_kJ_per_mol": 54.1, "log10_of_the_rate_per_second_with_1_mol_per_L_of_etchant": {"ωB97M-V": 3.3, "PBE0-D3(BJ)": 3.5, "r²SCAN-D4": 6.0, "LC-ωPBE-D3(BJ)": 2.2, "CCSD(T)": 1.1, "ωB97M-V in C-PCM": 2.2}, "log10_of_the_dilute_rate_constant_from_the_separate_reactants_by_ωB97M-V_L_per_mol_s": 3.3}, {"celsius": 80, "barrier_by_ωB97M-V_kJ_per_mol": 67.8, "log10_of_the_rate_per_second_with_1_mol_per_L_of_etchant": {"ωB97M-V": 2.8, "PBE0-D3(BJ)": 3.0, "r²SCAN-D4": 5.1, "LC-ωPBE-D3(BJ)": 1.9, "CCSD(T)": 1.0, "ωB97M-V in C-PCM": 1.9}}], "other_minima": [{"point": "intermediate 2", "what": "an adduct", "molecules": "BSiH₆O₆F + F⁻ + 2 H₂O", "free_energy_at_25_C_kJ_per_mol": {"ωB97M-V": 13.9, "PBE0-D3(BJ)": 12.5, "r²SCAN-D4": 3.8, "LC-ωPBE-D3(BJ)": 17.7, "CCSD(T)": 19.0, "ωB97M-V in C-PCM": 10.2}, "energy_without_thermal_terms_by_ωB97M-V_kJ_per_mol": -66.7, "centre": "B6", "centre's_charge": 0.96, "centre's_neighbours": [{"atoms": "B6–O5", "group": "O(Si), which leaves", "length_ang": 1.44, "bond_order": 0.81, "charge": -0.91, "hydrogen_bonds_accepted": 0}, {"atoms": "B6–O7", "group": "OH₂", "length_ang": 1.524, "bond_order": 0.64, "charge": -0.67, "hydrogen_bonds_accepted": 0, "angle_from_the_leaving_atom": 112}, {"atoms": "B6–O8", "group": "OH", "length_ang": 1.45, "bond_order": 0.81, "charge": -0.77, "hydrogen_bonds_accepted": 1, "angle_from_the_leaving_atom": 110}, {"atoms": "B6–F9", "group": "F", "length_ang": 1.43, "bond_order": 0.71, "charge": -0.53, "hydrogen_bonds_accepted": 0, "angle_from_the_leaving_atom": 109}]}], "ways_into_side_wells": [{"from": "the reactants' complex", "to": "intermediate 2", "point": "saddle 3", "what": "Between the two ends of its descents, B6–F10 forms and H16 moves from F9 to O7.", "unstable_mode_per_cm": "228i", "that_mode_mostly_changes": ["B6–F10"], "free_energy_at_25_C_kJ_per_mol": {"ωB97M-V": 53.5, "PBE0-D3(BJ)": 53.3, "r²SCAN-D4": 42.7, "LC-ωPBE-D3(BJ)": 61.4, "CCSD(T)": 60.5, "ωB97M-V in C-PCM": 49.4}, "energy_without_thermal_terms_by_ωB97M-V_kJ_per_mol": -23.3, "centre": "B6", "centre's_charge": 0.94, "centre's_neighbours": [{"atoms": "B6–O5", "group": "O(Si), which leaves", "length_ang": 1.391, "bond_order": 0.92, "charge": -0.88, "hydrogen_bonds_accepted": 0}, {"atoms": "B6–O7", "group": "OH", "length_ang": 1.401, "bond_order": 0.88, "charge": -0.7, "hydrogen_bonds_accepted": 1, "angle_from_the_leaving_atom": 118}, {"atoms": "B6–O8", "group": "OH", "length_ang": 1.383, "bond_order": 0.97, "charge": -0.76, "hydrogen_bonds_accepted": 0, "angle_from_the_leaving_atom": 120}, {"atoms": "B6–F10", "group": "F", "length_ang": 2.069, "bond_order": 0.23, "charge": -0.64, "hydrogen_bonds_accepted": 2, "angle_from_the_leaving_atom": 98}], "other_changing_bonds": [{"atoms": "O7–H16", "length_ang": 1.38, "bond_order": 0.27}, {"atoms": "F9–H16", "length_ang": 1.024, "bond_order": 0.54}]}], "net_reaction": {"about": "That bond's reaction with the neutral reagent, between separate molecules in the continuum with no explicit water, each at 1 mol/L but for water, which is pure. Against eight measured equilibria, ωB97M-V's net reactions are 28 kJ/mol (109%) too favourable for the four in which HF replaces a borate's OH, and 6 (47%) off on average for the rest. Against the NBS tables (Wagman et al., J. Phys. Chem. Ref. Data 11, Suppl. 2, 1982), ωB97M-V in SMD hydrates a lone HF 14 kJ/mol (43%) too weakly, and a water 4 kJ/mol (16%) too strongly, which by itself makes the side with HF too high.", "smiles": "F + OB(O)O[Si](O)(O)O >> OB(O)F + O[Si](O)(O)O", "free_energy_at_25_C_kJ_per_mol": {"ωB97M-V": -24.8, "PBE0-D3(BJ)": -24.6, "r²SCAN-D4": -27.4, "LC-ωPBE-D3(BJ)": -23.5, "CCSD(T)": -23.3, "ωB97M-V in C-PCM": -20.8}, "energy_without_thermal_terms_by_ωB97M-V_kJ_per_mol": -15.8}, "other_saddles_or_held_points": {"about": "These are the structures' own B3LYP-D4 energies, with no thermal terms, above the reactants' complex. None is on the paths above.", "list": [{"between": ["intermediate 1", "an adduct"], "is_a_saddle": true, "energy_kJ_per_mol": 38.1, "changing_bonds_ang": ["O–H 1.17", "F–H 1.47", "O–H 1.03", "O–H 1.25"]}, {"between": ["the products' complex", "an adduct"], "is_a_saddle": true, "energy_kJ_per_mol": 41.6, "changing_bonds_ang": ["O–B 1.89"]}]}, "starts_in_the_search": 9751, "series": ["B–OSi(OH)₃, with OH or F on the centre, in which what changes is the number of F groups on the centre", "B(OH)₂ bound to a bridge, in which what changes is the group that leaves", "B(OH)₂–OSi(OH)₃ with each etchant"], "structures_ang": {"the separate cluster": ["O 2.422 1.452 0.560", "B 1.533 0.458 0.258", "O 1.956 -0.838 0.142", "O 0.203 0.745 0.060", "Si -1.135 -0.137 -0.262", "O -1.400 -1.011 1.094", "O -0.992 -1.056 -1.603", "O -2.360 0.864 -0.652", "H 2.009 2.328 0.617", "H 2.907 -0.954 0.293", "H -2.158 -1.614 1.121", "H -0.351 -1.783 -1.606", "H -2.633 1.546 -0.021"], "the reactants' complex": ["O 0.347 2.584 -0.306", "Si -0.492 1.175 -0.211", "O -0.979 0.982 1.329", "O -1.720 1.239 -1.282", "O 0.523 -0.001 -0.664", "B 1.461 -0.946 -0.297", "O 2.768 -0.607 -0.096", "O 1.107 -2.257 -0.161", "F -2.627 -1.216 -1.822", "F -1.513 -2.636 -0.394", "O 3.102 2.097 -0.360", "O -1.946 -1.433 1.950", "H -0.030 3.403 0.049", "H -1.357 0.097 1.597", "H -2.128 0.375 -1.529", "H 2.935 0.364 -0.192", "H 0.138 -2.409 -0.288", "H 3.536 2.489 0.413", "H -2.107 -1.889 -1.167", "H 2.171 2.405 -0.312", "H -1.797 -1.953 1.122", "H -1.392 -1.863 2.620"], "saddle 1": ["O 2.040 0.627 0.038", "Si 0.995 0.542 -1.208", "O -0.353 1.469 -0.961", "O 1.846 1.138 -2.470", "O 0.485 -0.971 -1.487", "B -0.400 -1.910 -0.902", "O -0.020 -2.600 0.245", "O -1.197 -2.659 -1.773", "F -1.684 -0.678 -0.182", "F 1.250 -0.926 1.965", "O -0.686 2.528 1.603", "O -0.984 -0.027 2.113", "H 1.817 0.057 0.826", "H -1.111 0.872 -0.749", "H 1.374 1.315 -3.297", "H 0.536 -2.067 0.854", "H -1.326 -2.206 -2.617", "H 0.009 -0.416 2.128", "H -0.472 2.360 0.657", "H 0.121 2.905 1.986", "H -0.887 0.978 2.032", "H -1.355 -0.329 1.199"], "intermediate 1": ["O 0.049 -1.394 -2.327", "Si -0.735 -0.364 -1.336", "O -1.956 0.197 -2.296", "O -1.307 -1.226 -0.065", "O 0.195 0.868 -0.859", "B 0.541 1.572 0.355", "O -0.582 2.216 1.031", "O 1.132 0.608 1.326", "F 1.531 2.563 0.016", "F 2.878 -0.842 0.643", "O -2.254 0.313 1.960", "O 2.100 -2.701 -1.159", "H 0.796 -1.910 -1.926", "H -2.434 0.984 -1.995", "H -1.692 -0.722 0.699", "H -1.012 2.865 0.456", "H 2.101 -0.181 0.942", "H 1.346 1.024 2.174", "H -1.712 1.096 1.677", "H -3.177 0.576 1.819", "H 2.400 -2.065 -0.470", "H 1.791 -3.477 -0.665"], "saddle 2": ["O 1.097 1.142 1.362", "Si 0.901 -0.488 1.381", "O 2.283 -1.261 1.790", "O -0.162 -0.946 2.516", "O 0.432 -0.930 -0.145", "B 1.366 -0.028 -1.601", "O 2.693 -0.309 -1.299", "O 0.988 1.295 -1.426", "F 0.763 -0.744 -2.618", "F -1.992 -0.800 -0.603", "O -2.684 -0.336 1.857", "O -1.684 1.461 -1.875", "H 1.104 1.510 0.451", "H 3.063 -1.085 1.243", "H -1.117 -0.691 2.378", "H 2.939 -1.222 -1.500", "H 0.029 1.442 -1.635", "H -2.895 0.605 1.951", "H -2.528 -0.477 0.882", "H -0.583 -0.918 -0.350", "H -1.891 0.618 -1.386", "H -2.122 2.163 -1.372"], "the products' complex": ["O 0.033 -2.920 1.941", "Si -0.277 -1.507 1.171", "O -0.812 -0.423 2.268", "O -1.396 -1.915 0.054", "O 1.080 -0.934 0.441", "B -0.011 2.449 0.246", "O -0.759 2.111 1.438", "O 1.233 1.706 0.279", "F 0.228 3.856 0.152", "F -0.781 2.116 -0.945", "O 1.420 -1.309 -2.284", "O -1.197 -0.361 -2.146", "H 0.590 -2.891 2.733", "H -0.825 0.535 1.990", "H -1.409 -1.360 -0.773", "H -1.636 2.520 1.438", "H 1.814 1.950 -0.455", "H 1.179 0.063 0.395", "H 1.485 -2.247 -2.522", "H 1.393 -1.295 -1.299", "H -0.288 -0.672 -2.362", "H -1.064 0.528 -1.760"], "intermediate 2": ["O -1.666 -1.064 0.152", "Si -0.409 -1.629 1.042", "O -0.321 -3.272 0.972", "O -0.665 -1.205 2.600", "O 1.009 -1.112 0.473", "B 1.625 0.118 0.049", "O 0.908 1.343 0.602", "O 1.648 0.182 -1.400", "F 2.944 0.200 0.596", "F 0.199 1.229 2.860", "O -1.160 2.214 -0.832", "O -0.881 -0.105 -2.274", "H -1.474 -0.816 -0.785", "H -1.097 -3.780 1.249", "H -0.399 -0.267 2.815", "H 0.139 1.672 0.050", "H 2.083 0.984 -1.723", "H 0.595 1.312 1.666", "H -0.946 3.017 -1.333", "H -1.222 1.498 -1.504", "H 0.098 -0.053 -2.111", "H -1.007 -0.464 -3.164"], "saddle 3": ["O -1.255 -1.088 -2.941", "Si -1.768 0.066 -1.901", "O -2.773 0.953 -2.838", "O -2.527 -0.543 -0.591", "O -0.529 0.983 -1.355", "B 0.411 0.893 -0.334", "O 1.289 -0.198 -0.355", "O 0.868 2.039 0.290", "F 0.877 -2.208 -1.607", "F -0.861 0.210 1.149", "O 0.525 -0.213 3.277", "O 2.783 -0.474 1.808", "H -0.515 -1.641 -2.617", "H -3.309 1.639 -2.413", "H -1.993 -0.330 0.236", "H 1.074 -1.369 -1.055", "H 0.238 2.770 0.220", "H -0.064 -0.076 2.479", "H 2.030 -0.385 2.452", "H 0.224 -1.040 3.681", "H 3.364 0.281 1.987", "H 1.911 -0.269 0.428"]}, "run_times": ["search by a learned potential (OrbMol-v2) plus a model of solvation, 4 runs (9 to 22 atoms): 114 to 1,378 s each on 16 vCPUs (AMD EPYC, Intel Xeon).", "convergence of saddles, with the descents to their ends, by B3LYP-D4 in C-PCM water, in PySCF, 6 runs (22 atoms): 191 to 539 s each on 8 vCPUs (Intel Xeon).", "relaxation of the lowest candidates by B3LYP-D4 in C-PCM water, in PySCF, 4 runs (22 atoms): 293 to 364 s each on 8 vCPUs (Intel Xeon).", "vibrations by B3LYP-D4 in C-PCM water, in PySCF, 8 runs (13 to 22 atoms): 165 to 705 s each on 16 vCPUs (AMD EPYC, Intel Xeon).", "def2-TZVPD single points in PySCF, in four functionals in SMD water, and in ωB97M-V also in C-PCM and a vacuum, 15 runs (2 to 22 atoms): 11 to 854 s each on 4 vCPUs (AMD EPYC, Intel Xeon).", "relaxation of the lowest candidates by B3LYP-D4 in C-PCM water, in PySCF, 7 runs (2 to 13 atoms): 12 to 233 s each on 4 vCPUs (AMD EPYC).", "vibrations by B3LYP-D4 in C-PCM water, in PySCF, 6 runs (2 to 9 atoms): 7 to 95 s each on 4 vCPUs (AMD EPYC).", "search by a learned potential (OrbMol-v2) plus a model of solvation, 3 runs (2 to 9 atoms): 11 to 208 s each on 4 vCPUs (AMD EPYC)."]}